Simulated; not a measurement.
{"property": "capture of carriers at a defect's level", "host": "monoclinic HfO₂", "formula": "HfO2", "space_group": "P2_1/c", "defect": "Sc on a site of Hf next to an interstitial F", "symbol": "Sc_Hf–F_i", "level": "(-1/-2)", "method": "Every value is calculated by DFT, and not measured, in our plane-wave PAW DFT code. Each is under its method's name: the screened hybrid HSE06; DD-r²SCAN, which is r²SCAN with a share of 1/ε∞ = 0.22 of unscreened exact exchange; the middle-range hybrid HISS; or plain r²SCAN, whose gap is too narrow. The cell has 144 sites, on r²SCAN's lattice, with one mean-value k-point and smooth cutoffs centred on 510 eV (HSE06 and HISS) and 570 eV (DD-r²SCAN and r²SCAN). Each charge's start came from a search of many sites, shapes and spins in r²SCAN and HSE06, on an earlier build. HSE06 relaxed those starts. To find two states that a downhill path joins, one charge's structure is then given the other charge and relaxed. Each method relaxed both states at those spins, and followed each along the line through the minima, with closed shells kept unpolarised. Lower electronic states were searched for at both minima's structures, and not at the other points. The points take a looser SCF tolerance than the default, which moved a test's energy by under 0.2 meV. Where the carrier leaves its orbital on the defect, the difference of the two curves is extended as a straight line. Levels have Kumagai and Oba's correction (Phys. Rev. B 89, 195205), and count from that method's own band edges. The ions beyond the cell are added, as a second vibration that a point charge displaces, to the relaxation energies, Huang–Rhys factors, light, barriers and cross-sections. Cross-sections follow Alkauskas, Yan and Van de Walle (Phys. Rev. B 90, 075202), on each method's anharmonic curves. All take HSE06's electron–phonon coupling with the bands within 26 meV of the edge, uncorrected for the cell's charge, and a point charge's Sommerfeld factor at HSE06's harmonic mean mass. That analysis is by our own code. There is no spin–orbit coupling, dispersion term, vibrational entropy or narrowing of the gap by vibrations.", "lab_check": {"result": "This kind missed most of the marks that were set before it was compared with measurements. Only its levels passed. The figures are HSE06's, mostly for Si, Ge and GaN, and no gate oxide or silicon nitride was checked.", "levels": "Passed in HSE06 and DD-r²SCAN, and missed in the other two. 55 of 57 were found, and missed by 0.13 eV on average (10% of the gap), and by up to 0.67. DD-r²SCAN's missed by 0.13, HISS's by 0.18 and r²SCAN's by 0.28. Differences within a host missed by 0.14 eV, which is 90% of their mean size, though those over 0.2 eV had the right sign in 93% of pairs. The only three in oxides (Ga₂O₃ and ZnO) were all about 0.4 eV too shallow (34 to 71% of their depth). HSE06's gaps of GaN and AlN are 8% too narrow, and the other hybrids' 5 to 16% too wide. Oxides' gaps may be further off.", "relaxation_energies": "Missed. 20 were too large by 0.17 eV on average (53% of the measured mean), as an offset and not a factor, and the other hybrids' were larger still. In GaN about 0.07 eV of that comes from how the measured ones are defined. Changes within a host were good to 28%, and those over 0.1 eV had the right sign in 96% of pairs. Ten phonon energies were 37% too low, largely as they leave out the ions beyond the cell.", "light": "Missed. All 16 energies were too low, by 0.45 eV on average (17%; DD-r²SCAN's missed by 12% and HISS's by 11%) and by up to 1.3 in ZnO, though changes over 0.2 eV within a host all had the right sign. Ten widths in GaN were within 11% on average, but their order was unreliable.", "cross_sections": "Missed badly. 30 of 44 got a value. The 16 that release under three times their relaxation energy were off by a median factor of 10, and by up to 10⁵. The other 14 were off by a median factor of about 6,000, and by up to 10¹⁰ or more, nearly all too low, as were all 7 at attractive centres.", "barriers": "Missed. The cross-sections' own had a value for only 11, which missed by 0.02 eV on average, or as much as their size. Of the 16 classical barriers on the curves, 8 were under 0.1 eV, and the rest were 0.12 to 2.3 eV. So a high barrier or a small cross-section here doesn't show that the real capture is slow."}, "known_error": "A random sample, of 69 levels of 25 defects, was repeated in HSE06 in a cell about twice as large, at one k-point. In gaps over 2 eV the levels moved by 0.3% of the gap on average, the relaxation energies by 1.5% of their mean and the barriers by 5% of theirs. In narrower gaps those were 1.3%, 7% and 27%, the last mostly in a few cases. Cross-sections typically moved under twofold, but at worst by over 10⁵ (in Ge). By the later, fuller set of those repeats, about one in nine distances between the minima, and one in seven Huang–Rhys factors, moved by 10% or more. Searching 26 crossings in all coordinates changed their barriers by about 20% of their mean, and lowered 5 by over 0.1 eV. In a small cell, VASP's HSE06 repeated 172 sums of the two relaxation energies to 0.3% of their mean in the wider gaps, and to 0.5% in the narrower. In one more it ended in another electronic state, and was 55% higher. A barrier that rests on an extended curve is rough. Searching 61 defects again, with three times the random moves, found a lower state at 7 of their 183 stable charges (4%).", "definitions": "Q is the mass-weighted distance along the straight line from the higher charge's minimum (x = 0) to the lower's (x = 1). A charge's relaxation energy is its energy at the other's structure above its own minimum. Its phonon energy is from the cell's curvature along Q about that minimum, and its Huang–Rhys factor counts the phonons in its relaxation. A barrier on the curves is the least classical energy at which the two states meet, with the carrier at its band's edge. Tunnelling or a crossing off the line can make a real activation energy far lower, and a repulsive centre's field adds to it. Marcus's is (released − λ)²/4λ, for the mean relaxation energy λ, where the two are within twofold. A capture is inverted if it releases more than the final charge's relaxation energy. Light's energies are vertical ones, between the level and that band's edge. They're given where they lie in the gap and both charges keep the carrier on the defect, and don't show that it glows. A width is at half height, for a Gaussian. It takes one vibration along the line for all those in the cell, and so is narrower than they would give wherever soft and stiff ones both take part. A cross-section is for direct capture by many phonons alone, into one final structure, and is the coefficient over √(3kT/m), with the density-of-states mass. It leaves out capture through excited or hydrogen-like states, other vibrations, Auger capture and light, so a real one can be far larger. The carrier is taken to be in its band, though many oxides trap holes by themselves. A host's atom between the sites, with an empty site beside it, has sometimes just swung aside by about 1 Å, with its bonds whole. A small v is a vacancy.", "notes_with_values_in_HSE06_unless_they_name_another_method": ["In this host HSE06 traps a hole with no defect, about 0.11 eV from its band's edge. So a defect binds one only by as much as its level is deeper than that.", "Some of these results are doubtful; see the notes after them."], "band_gap_eV": {"HSE06": 5.72, "DD-r²SCAN": 6.58, "HISS": 6.58, "r²SCAN": 4.59}, "level_above_valence_band_eV": {"HSE06": 1.57, "DD-r²SCAN": 2.07, "HISS": 2.12, "r²SCAN": 0.89}, "distance_between_the_minima_u½Å": {"HSE06": 3.33, "DD-r²SCAN": 3.4, "HISS": 3.44, "r²SCAN": 3.16}, "longest_move_of_an_atom_Å": {"HSE06": 0.22, "DD-r²SCAN": 0.21, "HISS": 0.21, "r²SCAN": 0.21}, "part_of_each_relaxation_energy_from_ions_beyond_the_cell_eV": 0.28, "states": [{"charge": -1, "net_spin_μB": 1, "structure_in_HSE06": "One Sc lies on a 7-fold site of Hf, with 7 O at 2.07 to 2.30 Å and 1 F at 2.59 Å. One F lies between the sites, with 5 O at 2.07 to 2.51 Å, 2 Hf at 2.19 to 2.31 Å and 1 Sc at 2.59 Å. Those two atoms are 2.59 Å apart.", "relaxation_is_a_rough_one_from_an_extended_curve_in": "HSE06 and r²SCAN", "relaxation_energy_eV": {"HSE06": 1.44, "DD-r²SCAN": 1.52, "HISS": 1.64, "r²SCAN": 1.26}, "phonon_energy_meV": {"HSE06": 31, "DD-r²SCAN": 31, "HISS": 32, "r²SCAN": 29}, "Huang_Rhys_factor": {"HSE06": 41.0, "DD-r²SCAN": 43.0, "HISS": 46.0, "r²SCAN": 37.0}}, {"charge": -2, "net_spin_μB": 0, "structure_in_HSE06": "One Sc lies on a 7-fold site of Hf, with 7 O at 2.09 to 2.43 Å and 1 F at 2.55 Å. One F lies between the sites, with 2 Hf at 2.13 to 2.22 Å, 6 O at 2.28 to 2.65 Å and 1 Sc at 2.55 Å. Those two atoms are 2.55 Å apart.", "relaxation_energy_eV": {"HSE06": 1.67, "DD-r²SCAN": 1.72, "HISS": 1.78, "r²SCAN": 1.51}, "phonon_energy_meV": {"HSE06": 33, "DD-r²SCAN": 33, "HISS": 33, "r²SCAN": 33}, "Huang_Rhys_factor": {"HSE06": 45.0, "DD-r²SCAN": 47.0, "HISS": 48.0, "r²SCAN": 41.0}}], "electron_capture": {"reaction": "Sc_Hf–F_i(-1) + e⁻ → Sc_Hf–F_i(-2)", "centre": "repulsive", "energy_released_eV": {"HSE06": 4.15, "DD-r²SCAN": 4.51, "HISS": 4.45, "r²SCAN": 3.7}, "Marcus's_barrier_eV": {"HSE06": 1.09, "DD-r²SCAN": 1.3, "HISS": 1.1, "r²SCAN": 0.97}, "emitted_light_eV": {"HSE06": 2.49, "DD-r²SCAN": 2.8, "HISS": 2.68, "r²SCAN": 2.19}, "its_width_at_0_K_eV": {"HSE06": 0.62, "DD-r²SCAN": 0.62, "HISS": 0.63, "r²SCAN": 0.6}, "absorbed_light_that_frees_the_carrier_eV": {"DD-r²SCAN": 6.03, "HISS": 6.09}, "direct_multiphonon_cross_section_at_300_K_cm²": {"HSE06": "under 1e-24", "DD-r²SCAN": "under 1e-24", "HISS": "under 1e-24", "r²SCAN": "under 1e-24"}, "in_HSE06": {"coupling_eV_per_u½Å": 0.014, "coupling_taken_at": "Sc_Hf–F_i(-1)", "Sommerfeld_factor_at_300_K": 0.009}}, "hole_capture": {"reaction": "Sc_Hf–F_i(-2) + h⁺ → Sc_Hf–F_i(-1)", "centre": "attractive", "energy_released_eV": {"HSE06": 1.57, "DD-r²SCAN": 2.07, "HISS": 2.12, "r²SCAN": 0.89}, "barrier_rests_on_an_extended_curve_in": "HSE06, DD-r²SCAN, HISS and r²SCAN", "barrier_on_the_curves_eV": {"HSE06": 0.0, "DD-r²SCAN": 0.07, "HISS": 0.04, "r²SCAN": 0.03}, "Marcus's_barrier_eV": {"HSE06": 0.0, "DD-r²SCAN": 0.03, "HISS": 0.02, "r²SCAN": 0.04}, "emitted_light_eV": {"DD-r²SCAN": 0.55, "HISS": 0.48}, "absorbed_light_that_frees_the_carrier_eV": {"HSE06": 3.23, "DD-r²SCAN": 3.78, "HISS": 3.9, "r²SCAN": 2.4}, "doubts_on_the_cross_section": "A value over 1.4e-14 cm² passes what s-wave scattering allows at 300 K, so it only shows that the capture is very fast.", "direct_multiphonon_cross_section_at_300_K_cm²": {"HSE06": 4.2e-13, "DD-r²SCAN": 8.7e-14, "HISS": 1.5e-13, "r²SCAN": 1.4e-13}, "its_range_among_the_hybrids_in_decades": 0.7, "in_HSE06": {"coupling_eV_per_u½Å": 0.02, "coupling_taken_at": "Sc_Hf–F_i(-1)", "Sommerfeld_factor_at_300_K": 30.0, "coefficient_at_300_K_cm³_per_s": 2.8e-06, "cross_section_cm²": {"150 K": 9.2e-13, "450 K": 2.5e-13}, "its_activation_energy_near_300_K_eV": -0.03}}, "agreement_between_methods": {"the_level_lies": {"in the gap's lower half": "HSE06, DD-r²SCAN, HISS and r²SCAN"}, "the_lower_barrier_on_the_curves_is": {"the hole's": "HSE06, DD-r²SCAN, HISS and r²SCAN"}, "the_electron's_capture_is": {"inverted": "HSE06, DD-r²SCAN, HISS and r²SCAN"}, "the_hole's_capture_is": {"inverted": "HSE06, DD-r²SCAN and HISS", "not inverted": "r²SCAN"}, "range_of_λ_among_the_hybrids_as_percent_of_its_mean": 9}, "atoms_in_HSE06": {"orbital_that_takes_the_carrier": "By Löwdin's projections at x = 0.5 and one k-point, which can make like atoms differ, it has 64% on O1 (mostly p), 13% on O11 (mostly p) and 8% on F1 (mostly p), and 4% on the half of the atoms that is furthest from the defect.", "bonds_and_near_distances_that_change_most_Å_from_-1_to_-2": ["Hf2–F1 2.315 → 2.134", "O12–Hf1 2.196 → 2.357", "Hf1–O1 2.179 → 2.025", "O6–Sc1 2.296 → 2.430", "O1–Sc1 2.216 → 2.104", "O4–Sc1 2.149 → 2.259"], "columns": "atom | place at x = 0, in Å from the defect's middle | move to x = 1, in Å | moments at x = 0 and 1, in μB | Bader charges likewise", "nearest_atoms": ["F1 | -1.19 -0.27 0.44 | -0.02 0.10 0.19 | 0.11 0.00 | -0.76 -0.81", "Sc1 | 1.19 0.27 -0.44 | -0.12 -0.09 -0.01 | 0.00 0.00 | 2.19 2.19", "O1 | -0.26 -1.28 -1.10 | -0.02 -0.02 -0.01 | 0.72 0.00 | -0.86 -1.33", "O2 | 0.10 1.88 0.25 | 0.01 0.01 0.00 | 0.00 0.00 | -1.34 -1.35", "O3 | 0.39 0.92 -2.30 | -0.01 0.00 0.00 | 0.00 0.00 | -1.35 -1.35", "O4 | 2.76 1.37 -1.42 | -0.01 -0.01 0.00 | 0.00 0.00 | -1.41 -1.41", "O5 | 1.81 -1.24 1.01 | 0.00 -0.01 0.01 | 0.00 0.00 | -1.41 -1.42", "Hf1 | -1.72 -2.36 0.10 | 0.09 0.10 -0.05 | 0.01 0.00 | 2.79 2.77", "O6 | 2.36 1.31 1.24 | 0.00 0.00 0.03 | 0.00 0.00 | -1.41 -1.41", "O7 | 2.33 -1.33 -1.65 | 0.01 -0.01 -0.01 | 0.01 0.00 | -1.39 -1.40", "Hf2 | -2.10 -0.20 2.57 | 0.00 0.01 0.00 | 0.00 0.00 | 2.78 2.78", "O8 | -1.09 -1.94 2.12 | 0.01 -0.01 0.01 | 0.00 0.00 | -1.35 -1.35", "O9 | -2.86 1.33 1.23 | -0.04 0.03 0.02 | 0.00 0.00 | -1.39 -1.39", "O10 | -3.37 -1.27 1.02 | 0.01 0.01 -0.01 | 0.00 0.00 | -1.40 -1.41", "O11 | -0.07 -1.65 -3.37 | 0.04 0.05 -0.17 | 0.11 0.00 | -1.30 -1.34", "O12 | -2.81 -3.91 1.21 | -0.01 -0.02 0.01 | 0.00 0.00 | -1.40 -1.41"]}, "curves_in_HSE06": {"columns": "x | Q in u½Å | the cell's energy in eV above its own minimum, of Sc_Hf–F_i(-1) | of Sc_Hf–F_i(-2). Brackets mark a point that the curve leaves out, as one charge's electrons are changing their state there or before it, and a dash one that wasn't obtained.", "points": ["-1.39 | -4.63 | 2.611 | 7.561", "-0.68 | -2.28 | 0.607 | 3.846", "-0.34 | -1.13 | 0.146 | 2.452", "0.00 | 0.00 | 0.000 | 1.381", "0.25 | 0.83 | 0.077 | 0.784", "0.50 | 1.67 | 0.301 | 0.352", "0.75 | 2.50 | 0.657 | 0.089", "1.00 | 3.33 | (1.105) | 0.000", "1.31 | 4.38 | (1.403) | 0.146", "1.63 | 5.45 | – | 0.609", "1.95 | 6.51 | – | 1.412", "2.28 | 7.60 | – | 2.615"]}, "host_crystal": {"primitive_cell_Å": ["5.1136 0.0000 -0.0068", "0.0000 5.1816 0.0000", "-0.8647 0.0000 5.2237"], "supercell_matrix": [[-1, 2, -1], [1, 2, 1], [2, -1, -1]], "nearest_image_Å": 12.4, "means_over_directions_in_r²SCAN": {"optical_permittivity": 4.55, "static_permittivity": 17.6, "mean_longitudinal_optical_phonon_meV": 83}, "masses_of_one_band_and_valley_in_HSE06": {"electron": {"density_of_states": 1.6, "harmonic_mean": 1.3}, "hole": {"density_of_states": 3.1, "harmonic_mean": 2.7}}}, "notes_on_the_results": {"notes_with_values_in_HSE06_unless_they_name_another_method": ["This Sc_Hf–F_i(-1) lies 0.07 eV above the lowest that was found at that charge, and so is metastable. The level between the two charges' lowest states is at 1.64 eV from the valence band's edge.", "The search for starts, in HSE06 or r²SCAN, met a state well under its own lowest Sc_Hf–F_i(-1), at this charge or another, in which the host had rearranged further or another defect had formed. That state wasn't taken as a start.", "In the search for starts this pair at -2 lay above its separated parts at every Fermi level, so there it isn't bound, and would last only while they can't move."]}, "run_times": ["HSE06 relaxation and search for lower electronic states in our DFT code, 4 runs (145 atoms): 28 to 45 s each on one H100.", "HSE06 in our DFT code: both charges' relaxations, the points of both curves, and the searches for lower electronic states (145 atoms): 224 s on one H100.", "HSE06 relaxation of the perfect supercell, and band edges in the primitive cell, in our DFT code (144 atoms): 19 s on one H200.", "HSE06 electron–phonon couplings with the band edges in our DFT code (145 atoms): 166 s on one H100.", "DD-r²SCAN in our DFT code: both charges' relaxations, the points of both curves, and the searches for lower electronic states (145 atoms): 340 s on one H100.", "DD-r²SCAN relaxation of the perfect supercell, and band edges in the primitive cell, in our DFT code (144 atoms): 26 s on one H200.", "HISS in our DFT code: both charges' relaxations, the points of both curves, and the searches for lower electronic states (145 atoms): 287 s on one H100.", "HISS relaxation of the perfect supercell, and band edges in the primitive cell, in our DFT code (144 atoms): 49 s on one H200.", "r²SCAN in our DFT code: both charges' relaxations, the points of both curves, and the searches for lower electronic states (145 atoms): 1,182 s on 32 vCPUs (Intel Xeon 6975P-C).", "r²SCAN relaxation of the perfect supercell, and band edges in the primitive cell, in our DFT code (144 atoms): 21 s on 32 vCPUs (AMD EPYC)."]}